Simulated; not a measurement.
{"formula": "NaGaO2", "space_group": "R-3m", "property": "elastic stiffness", "method": {"name": "r²SCAN, from the stresses under strains of about 1% with the atoms relaxed, at 0 K", "program": "dft", "known_error": "In our tests of r²SCAN on semiconductors and insulators without moments, the bulk modulus was typically 6% from the measured one (167 crystals), and the shear modulus 4%, mostly too high (57)."}, "notes": ["The constants are the independent ones, in Voigt's notation, with x along a and y in the plane of a and b.", "The first three moduli are a polycrystal's, as Hill's means of Reuss's and Voigt's bounds, and they give the sound speeds and the Debye temperature. The hydrostatic bulk modulus is a single crystal's, in the limit of zero pressure. The minimum conductivity is Cahill's estimate of what vibrations alone would carry in the same solid fully disordered, at high temperature, and isn't the crystal's.", "An elastically stable crystal can still have unstable vibrations.", "The remaining notes are on the crystal's structure and ground state.", "The gap in r²SCAN is typically 20 to 30% too narrow, by our tests."], "structure": {"cell": {"a": 2.977, "c": 15.946}, "sites": [["Na", "3a", 0, 0, 0], ["Ga", "3b", 0, 0, 0.5], ["O", "6c", 0, 0, 0.2328]], "relaxed_in": "r²SCAN", "starting_structure": "a calculated one from the Materials Cloud three-dimensional crystals database, as copied in the data set Massive Atomic Diversity"}, "values": {"bulk_modulus_GPa": 137, "shear_modulus_GPa": 84.5, "young_modulus_GPa": 210, "poisson_ratio": 0.24, "elastically_stable": true, "elastic_constants_GPa": {"C11": 298, "C12": 109, "C13": 53.3, "C33": 230, "C44": 67.0, "C14": -1.7}, "density_g_per_cm3": 5.08, "hydrostatic_bulk_modulus_GPa": 134, "bulk_modulus_bounds_GPa": [134, 140], "shear_modulus_bounds_GPa": [82.6, 86.4], "universal_anisotropy_index": 0.27, "bulk_over_shear_modulus": 1.62, "young_moduli_along_x_y_z_GPa": [253, 253, 216], "linear_compressibilities_along_x_y_z_per_TPa": [2.01, 2.01, 3.42], "longitudinal_sound_speed_km_per_s": 7.01, "transverse_sound_speed_km_per_s": 4.08, "mean_sound_speed_km_per_s": 4.53, "debye_temperature_K": 621, "minimum_lattice_thermal_conductivity_W_per_m_K": 1.8}, "measured": ["Measured on NaGaO2 (β-NaFeO2 type, Pna21): density 3.91 g/cm³."], "ground_state": {"method": "r²SCAN", "program": "dft", "energy_above_hull_meV_per_atom": 16, "magnetic_order": "none"}, "notes_on_the_results": {"notes": ["The remaining notes are on the crystal's structure and ground state.", "The crystal lies 16 meV per atom above another structure of this formula, a measured one (COD 1535667) in space group Pna2_1."]}, "run_times": {"this_property": ["r²SCAN relaxation in a fixed cell for the elastic constants, 4 runs (4 atoms, 500 k-points): from 11 s (3 steps) to 14 s (4 steps) on 4 vCPUs (AMD EPYC), summing to 49 s."]}}